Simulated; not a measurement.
{"material": "amorphous Si₈₅B₁₅ oxide", "family": "silicate glasses and oxynitrides", "design": {"base": "Si", "second": "B", "second_percent": 15, "third": null, "third_percent": 0, "fourth": null, "fourth_percent": 0, "nitrogen": 0}, "nominal_atomic_percent": {"B": 5.13, "O": 65.81, "Si": 29.06}, "method": "The learned potential PET-MAD-S 1.6 cooled 6 melts of about 100 atoms (starting temperature 4300 to 4500 K) at 120 K/ps, with its pressure corrected to DFT's, to 45% of their starting temperature, and then to 300 K in a few ps. r²SCAN+rVV10 then relaxed each glass's atoms and volume at 0 K. Springs kept the hot anions from pairing. So fast a quench leaves more disorder than a real glass has, and the composition may really crystallise or unmix. VASP then calculated the cells in r²SCAN+rVV10 at one k-point, without spin. A cell counts as relaxed if no force is over 0.15 eV/Å. A learned potential proposes how the ions follow a strain or a field, and directions in which it slides are pinned. That can leave one cell's modulus a fifth too high. The moduli are Voigt's averages, an upper bound. Neighbours are counted within 1.32 times the cation's usual distance to its three nearest anions, and their means are over the cations. The mean bond length averages each kind of bond's median. The formation energy is from the elements' crystals and molecules, whose runs had their own cutoff and k-meshes, with no correction. The electrons' responses are plain r²SCAN's. The spectrum is of independent electrons on a finer mesh, with the empty bands raised by HSE06's shift. Tauc's line is fitted where α is 30,000 to 200,000 per cm, and no gap is given where it ends well below the cells' lowest transitions. The index is at 633 nm, from ε∞ in a finite field, with that spectrum's dispersion.", "check_against_measurements": {"summary": "Against measurements on dense films and bulk glasses of oxides and oxynitrides, this method's mean error, and its root-mean-square error in a change, were: density 1% low and 5% (45 cases); Young's modulus 18% low and 21% (29 cases); index 1% high and 3% (34 cases); dielectric constant κ 3% low and 37% (76 cases); Tauc gap 13% low and 23% (31 cases, and 1 with no value). Over amorphous materials of all sorts, they were 1% high and 2% for 50 bond lengths, and 1% high and 13% for 53 coordination numbers. No formation energy or thermal conductivity was compared.", "properties": {"density": {"bar": "met", "least_change_taken_as_resolved": "12%"}, "Young's modulus": {"bar": "missed, with an error in a change of 21% (23% among films), against a bar of 11% and 64% for predicting no change", "least_change_taken_as_resolved": "26%"}, "refractive index": {"bar": "missed, with an error in a change of 4.1% among films, against a bar of 3.5% and 19% for predicting no change", "least_change_taken_as_resolved": "7%"}, "dielectric constant κ": {"bar": "missed, with an error in a change of 37% (45% among films), against a bar of 15% and 90% for predicting no change", "least_change_taken_as_resolved": "57%"}, "Tauc gap": {"bar": "missed, with an error in a change of 23%, against a bar of 9% and 39% for predicting no change", "least_change_taken_as_resolved": "26%"}, "mean bond length": {"bar": "missed, with an error in a change of 2.7% among films, against a bar of 2% and 22% for predicting no change", "least_change_taken_as_resolved": "4%"}, "mean coordination number": {"bar": "missed, with an error in a change of 13% (15% among films), against a bar of 10% and 69% for predicting no change", "least_change_taken_as_resolved": "17%"}}}, "density_g_per_cm3": {"mean": 2.126, "standard_error": 0.022, "cells": 6}, "youngs_modulus_gpa": {"mean": 53.6, "standard_error": 2.729, "cells": 6}, "refractive_index": {"mean": 1.447, "standard_error": 0.003, "cells": 4}, "static_dielectric_constant": {"mean": 3.577, "standard_error": 0.043, "cells": 4}, "tauc_gap_ev": {"mean": 8.479, "standard_error": 0.079, "cells": 4}, "mean_coordination": {"mean": 3.848, "standard_error": 0.014, "cells": 6}, "mean_bond_length_angstrom": {"mean": 1.591, "standard_error": 0.003, "cells": 6}, "formation_energy_ev_per_atom": {"mean": -2.917, "standard_error": 0.007, "cells": 6}, "reuss_lower_bound_on_youngs_modulus_gpa": 43.15, "neighbours": {"B": {"O": {"number": 2.967, "median_distance_angstrom": 1.37}}, "O": {"B": {"number": 0.226, "median_distance_angstrom": 1.37}, "Si": {"number": 1.771, "median_distance_angstrom": 1.619}}, "Si": {"O": {"number": 4.0, "median_distance_angstrom": 1.619}}}, "spectrum": {"note": "Near and below the gap it includes the defect states that so fast a quench leaves.", "photon_energy_ev": [7.5, 8.0, 8.5, 9.0, 9.5, 10.0, 10.5, 11.0, 11.5], "epsilon_2": [0.001, 0.011, 0.046, 0.138, 0.446, 0.939, 1.166, 1.454, 1.75]}, "notes_on_the_results": {"remarks": ["HSE06's highest filled and lowest empty levels at Γ, which may be a defect's, lie 7.42, 7.22, 7.20, 7.33 eV apart in the cells. It puts the six levels on each side of the gap 1.14 eV further apart, on average, than r²SCAN does.", "Tauc's line is fitted to the cells' mean r²SCAN spectrum of independent electrons, raised by that much, where α is 30,000 to 200,000 cm⁻¹. α first reaches 10,000 cm⁻¹ at 8.45 eV and 100,000 cm⁻¹ at 9.45 eV.", "The cells' own indices are 1.446, 1.444, 1.454, 1.443, and those cells' mean density is 2.108 g/cm³."]}, "run_times": ["melt and quench on the learned potential PET-MAD-S 1.6, 2 runs (102 atoms): 2,970 to 3,012 s each on 4 vCPUs (Intel Xeon).", "r²SCAN+rVV10 relaxation in VASP, 6 runs (97 to 102 atoms): 236 to 452 s each on 16 vCPUs (AMD EPYC, Intel Xeon).", "r²SCAN response to a field in VASP, 4 runs (97 to 102 atoms): 976 to 2,209 s each on 16 vCPUs (AMD EPYC).", "r²SCAN response to a field in VASP (again, by damped steps, as the Born charges had missed their sum rule), 4 runs (97 to 102 atoms): 1,609 to 3,538 s each on 16 vCPUs (AMD EPYC, Intel Xeon).", "r²SCAN+rVV10 force constants in VASP, 4 runs (97 to 102 atoms): 440 to 797 s each on 16 vCPUs (AMD EPYC, Intel Xeon).", "r²SCAN+rVV10 elastic constants in VASP, 6 runs (97 to 102 atoms): 804 to 1,221 s each on 16 vCPUs (AMD EPYC, Intel Xeon).", "HSE06 levels in VASP, 4 runs (97 to 102 atoms): 103 to 170 s each on 16 vCPUs (AMD EPYC, Intel Xeon).", "r²SCAN optical spectrum in VASP, 4 runs (97 to 102 atoms): 364 to 620 s each on 16 vCPUs (AMD EPYC).", "melt and quench on the learned potential PET-MAD-S 1.6 (with VASP's single points, to correct its pressure), 4 runs (97 to 102 atoms): 2,689 to 2,757 s each on 4 vCPUs (Intel Xeon)."]}